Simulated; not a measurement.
{"formula": "YVS4", "space_group": "P-1", "property": "spin–orbit splittings at the band edges", "method": {"name": "r²SCAN with spin–orbit coupling", "program": "dft", "known_error": "In our tests on 11 semiconductors with no atom heavier than tellurium, r²SCAN's split-off energies were typically 5% under the measured ones (in Carrier and Wei, arXiv:cond-mat/0403409), while its gaps are usually too narrow, and its spin splittings have had only one test against measurement (Sakano et al., arXiv:1205.3005)."}, "notes": ["The bands, and so the gap, were made self-consistent with spin–orbit coupling, with no atom moved.", "The crystal has an inversion, which with time reversal keeps every level twofold, so no band's spins are split.", "Coordinates of k are in the reciprocal axes of the conventional cell.", "The remaining notes are on the crystal's structure and ground state.", "The gap in r²SCAN+rVV10 is typically 20 to 30% too narrow, by our tests."], "structure": {"cell": {"a": 6.532, "b": 6.695, "c": 6.795, "alpha": 86.1, "beta": 89.73, "gamma": 81}, "sites": [["Y", "2i", 0.205, 0.201, 0.067], ["V", "2i", 0.2996, 0.7626, 0.8026], ["S", "2i", 0.0798, 0.0326, 0.7352], ["S", "2i", 0.1129, 0.5249, 0.777], ["S", "2i", 0.4021, 0.7819, 0.0993], ["S", "2i", 0.4402, 0.2559, 0.3829]], "relaxed_in": "r²SCAN+rVV10", "starting_structure": "a calculated one from the Open Quantum Materials Database"}, "values": {"r²SCAN_gap_without_the_coupling_eV": 1.5, "r²SCAN_gap_with_the_coupling_eV": 1.5, "valence_top_at": "near k = (0.4, −0.35, 0)", "conduction_bottom_at": "zone-boundary point k = (0, 0, 0.5)", "valence_spin_splitting_meV": 0, "valence_spin_splitting_coefficient_α_eV_Å": 0, "conduction_spin_splitting_meV": 0, "conduction_spin_splitting_coefficient_α_eV_Å": 0}, "ground_state": {"method": "r²SCAN+rVV10", "program": "dft", "energy_above_hull_meV_per_atom": 102, "magnetic_order": "none"}, "notes_on_the_results": {"notes": ["Without the coupling, neither edge is a threefold level that lies clear of the other bands, so no split-off energy is given."]}, "run_times": {"this_property": ["r²SCAN single point (12 atoms, 36 k-points): 10 s on 4 vCPUs (AMD EPYC).", "r²SCAN single point (12 atoms, 144 k-points): 9 s on 16 vCPUs (AMD EPYC).", "r²SCAN single point with band energies, 2 runs (12 atoms, 36 k-points): 7 s (bands at 90 k-points) and 9 s (bands at 125 k-points) on 16 vCPUs (AMD EPYC).", "r²SCAN+SOC single point with band energies (12 atoms, 36 k-points, with a search for the band edges over many further k-points): 15 s on 16 vCPUs (AMD EPYC).", "Together these used 11 vCPU-minutes."]}}